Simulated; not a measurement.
{"subject": "A step of wet etching: the Si–C bond of SiF₃–CH₂SiH₃, attacked in water by water, helped by ethylenediamine, with 3 further water molecules", "context": "The cluster is a free molecule that stands for one site of SiC or SiCO, with no lattice to hold it. The etchant is met in amine etchants and strippers. Clusters and etchants are crossed systematically, so this needn't be a workable etch, and one step's rate isn't a film's etch rate.", "cluster_smiles": "F[Si:1](F)(F)[CH2:2][SiH3]", "etchant_smiles": "[OH2:3].NCCN", "numbered_atoms": "1 is the centre, 2 leaves it, and 3 or an atom like it attacks. Protons on N, O, S and halogens are free to move, so the names are of the starting forms.", "total_charge": 0, "method": {"search": "A learned potential (OrbMol-v2), with a correction for the solvent that we fitted to DFT, searched at random for the complexes, intermediates and saddles, with protons passing directly or by way of the other molecules. It kept only paths on which the named etchant breaks the named bond, though a water may bind the centre too, and which leave the cluster's other bonds whole. So an attack by another of the molecules, on another bond or on a capping group may be faster. Most of that search ran on a quicker network that we taught to copy the potential, which then refined the lowest. All structures are closed shells, so no path by way of radicals, or of the solid's own electrons and holes, was searched.", "structures_and_vibrations": "B3LYP-D4 in PySCF, in a C-PCM continuum of water with SMD's radii (but at least 2 Å for metals), then converged the lowest candidates, followed each saddle downhill to both its ends by relaxations in short steps, and gave the vibrations, by differences of its forces. Its basis is def2-SVP on H to F, and def2-TZVP on heavier atoms without the main groups' f functions, with diffuse functions on N, chalcogens and halogens. Every structure, vibration and energy here is from DFT or beyond. ", "energies": "Final energies are single points by PySCF, in the def2-TZVPD basis with density fitting, in SMD's continuum of water at 25 °C, with SMD18's radii for Br and I and at least 2 Å for each metal. Elements past Kr have def2's scalar-relativistic core potentials, and there is no other relativity, no spin–orbit coupling and no counterpoise correction. The second continuum is C-PCM, with 1.2 times the van der Waals radii (1.32 Å for H, and at least 2.4 Å for metals) and no surface tensions. The values in a vacuum are on the same structures. There most ions with two or more negative charges don't bind their last electrons, which only the basis holds in. CCSD(T) is a composite estimate of its basis limit in a vacuum, with ωB97M-V's solvation energy added: Hartree–Fock in quadruple zeta, MP2's correlation extrapolated from triple and quadruple zeta (both by PySCF), and Psi4's DLPNO-CCSD(T) less its local MP2 in triple zeta, with its normal cut-offs, but for a tight one on pairs and looser ones on triples. The bases are jun-cc-pV(n+d)Z for H, B to F and Al to Cl, cc-pwCVnZ for the d block, and aug-cc-pwCVnZ less its highest diffuse shell for the heavier p block, with core potentials from Cu on. The d block's outer cores and the heavier p block's d shells are correlated, and other cores are frozen. On 14 small reactions of ours, the local approximation was 0.014 eV (0.6% of their mean size) from canonical CCSD(T) on average, and at most 0.04 eV (3%), and bound every complex a little too weakly.", "charges_and_bond_orders": "Charges, Wiberg's bond orders (both in intrinsic atomic orbitals) and frontier levels are ωB97M-V's in SMD. Atoms are numbered by their lines in that point's own structure, and angles are in degrees.", "free_energies": "A free energy adds to each method's energy the zero-point and thermal terms of a rigid rotor and harmonic oscillator, with Grimme's free-rotor entropy for soft modes, at 1 mol/L. Each state is the lowest arrangement that was found for it, with no symmetry number or entropy of conformers, so values are for one bond. Changes of conformer and of hydrogen bonds, the moves of protons away from an intermediate's centre or within the reactants' and products' complexes, and a metal's uptake of water are all taken to be fast.", "barriers_and_rates": "The barrier is the largest rise in free energy along the path, from the separate reactants, their complex, or any intermediate that is reached before that rise's top. B3LYP-D4, with estimated thermal terms, judges which minima off the path are so reached. But where such a minimum seemed deep enough to raise the barrier, and its way in lay within about 30 kJ/mol of that top, ωB97M-V at 25 °C settles it for all methods. Every method's barrier is along the path that is lowest by ωB97M-V, which needn't be its own lowest. Rates are Eyring's, with no tunnelling or recrossing. The continuum is that of pure water at 25 °C at every temperature, which is a rough stand-in for a hot or concentrated bath, and its own entropy is counted in the energy. Bringing molecules together costs a gas's entropy here, so a barrier from the separate reactants probably grows too fast with temperature, by roughly 15 kJ/mol in 100 K, and these rates give no reliable activation energy."}, "known_errors": "These calculations missed their check against measurements, in every method. On 31 measured rates of molecules in water, ωB97M-V's barriers are 13 kJ/mol (17%) off on average, which is over a hundredfold in rate. It orders 49 of 53 clearly different pairs of molecules' rates rightly, but its differences are about as far off as the measured ones are large. Against 19 etch rates of Si, Ge and their compounds, each taken as one site's barrier, it's 27 kJ/mol (30%) off, and orders only 16 of 21 clear pairs rightly, so it doesn't predict selectivities. Its 22 activation energies are 30 kJ/mol (51%) too low on average. No molecule tested an oxidation, fluoride's attack on Si, or any bond of Si or Ge but Si–O, and nothing tested HfO₂, ZrO₂, a low-k film or any III–V compound but AlN. Water's own path also runs in such a bath, so a barrier above water's doesn't mean that this etchant slows the step. In our own tests, three new searches in place of the one, with an earlier and less thorough way of following them up, moved 102 barriers by 4 kJ/mol (6%) on average, 13 of them by over 10, and by at most 26. Converging and vibrating the structures again in a triple-zeta basis on every atom moved 21 smaller cases' barriers by 1.2 kJ/mol (1.4%) on average, and by at most 4. The forces leave out the grid's response. Adding it, on a finer grid, moved 34 structures' free energies by 0.3 kJ/mol on average (0.4% of a typical barrier), and by at most 3.", "separate_reactants": {"about": "The zero of every level is the cluster alone at 1 mol/L, and the etchant together with its waters at 1 mol/L, each in the continuum.", "cluster": {"centre": "Si2", "centre's_charge": 2.04, "centre's_neighbours": [{"atoms": "Si2–C5", "group": "CH₂(Si), which leaves", "length_ang": 1.812, "bond_order": 0.83, "charge": -1.17}, {"atoms": "Si2–F1", "group": "F", "length_ang": 1.598, "bond_order": 0.65, "charge": -0.57, "hydrogen_bonds_accepted": 0, "angle_from_the_leaving_atom": 113}, {"atoms": "Si2–F3", "group": "F", "length_ang": 1.598, "bond_order": 0.65, "charge": -0.57, "hydrogen_bonds_accepted": 0, "angle_from_the_leaving_atom": 113}, {"atoms": "Si2–F4", "group": "F", "length_ang": 1.598, "bond_order": 0.66, "charge": -0.57, "hydrogen_bonds_accepted": 0, "angle_from_the_leaving_atom": 114}], "highest_filled_eV": -11.621, "lowest_empty_eV": 0.844}, "etchant_with_its_waters": {"molecules": "C₂H₈N₂ + 4 H₂O", "highest_filled_eV": -9.673}}, "mechanism": "associative: the centre takes a new group, and the bond breaks afterwards", "lowest_path_found": [{"point": "the reactants' complex", "molecules": "Si₂CH₅F₃ + C₂H₈N₂ + 4 H₂O", "free_energy_at_25_C_kJ_per_mol": {"ωB97M-V": 26.8, "PBE0-D3(BJ)": 27.2, "r²SCAN-D4": 26.5, "LC-ωPBE-D3(BJ)": 26.0, "ωB97M-V in C-PCM": 33.9}, "energy_without_thermal_terms_by_ωB97M-V_kJ_per_mol": -26.4, "centre": "Si2", "centre's_charge": 2.02, "centre's_neighbours": [{"atoms": "Si2–C5", "group": "CH₂(Si), which leaves", "length_ang": 1.81, "bond_order": 0.83, "charge": -1.16}, {"atoms": "Si2–F1", "group": "F", "length_ang": 1.6, "bond_order": 0.65, "charge": -0.57, "hydrogen_bonds_accepted": 0, "angle_from_the_leaving_atom": 113}, {"atoms": "Si2–F3", "group": "F", "length_ang": 1.598, "bond_order": 0.65, "charge": -0.57, "hydrogen_bonds_accepted": 0, "angle_from_the_leaving_atom": 113}, {"atoms": "Si2–F4", "group": "F", "length_ang": 1.598, "bond_order": 0.66, "charge": -0.56, "hydrogen_bonds_accepted": 0, "angle_from_the_leaving_atom": 115}]}, {"point": "saddle 1", "what": "Between the two ends of its descents, Si2–O7 forms and H21 moves from O7 to N8.", "unstable_mode_per_cm": "53i", "that_mode_mostly_changes": ["Si2–O7"], "free_energy_at_25_C_kJ_per_mol": {"ωB97M-V": 30.5, "PBE0-D3(BJ)": 34.0, "r²SCAN-D4": 31.1, "LC-ωPBE-D3(BJ)": 32.4, "ωB97M-V in C-PCM": 32.7}, "energy_without_thermal_terms_by_ωB97M-V_kJ_per_mol": -21.2, "centre": "Si2", "centre's_charge": 2.0, "centre's_neighbours": [{"atoms": "Si2–C5", "group": "CH₂(Si), which leaves", "length_ang": 1.818, "bond_order": 0.83, "charge": -1.15}, {"atoms": "Si2–F1", "group": "F", "length_ang": 1.598, "bond_order": 0.65, "charge": -0.57, "hydrogen_bonds_accepted": 0, "angle_from_the_leaving_atom": 116}, {"atoms": "Si2–F3", "group": "F", "length_ang": 1.613, "bond_order": 0.63, "charge": -0.58, "hydrogen_bonds_accepted": 0, "angle_from_the_leaving_atom": 108}, {"atoms": "Si2–F4", "group": "F", "length_ang": 1.597, "bond_order": 0.66, "charge": -0.57, "hydrogen_bonds_accepted": 0, "angle_from_the_leaving_atom": 117}, {"atoms": "Si2–O7", "group": "OH₂", "length_ang": 2.887, "bond_order": 0.07, "charge": -0.78, "hydrogen_bonds_accepted": 1, "angle_from_the_leaving_atom": 82}]}, {"point": "intermediate 1", "what": "an adduct", "molecules": "Si₂CH₆OF₃⁻ + C₂H₉N₂⁺ + 3 H₂O", "free_energy_at_25_C_kJ_per_mol": {"ωB97M-V": -29.9, "PBE0-D3(BJ)": -26.6, "r²SCAN-D4": -30.8, "LC-ωPBE-D3(BJ)": -31.9, "ωB97M-V in C-PCM": -28.5}, "energy_without_thermal_terms_by_ωB97M-V_kJ_per_mol": -100.2, "centre": "Si2", "centre's_charge": 1.89, "centre's_neighbours": [{"atoms": "Si2–C5", "group": "CH₂(Si), which leaves", "length_ang": 1.87, "bond_order": 0.75, "charge": -1.12}, {"atoms": "Si2–F1", "group": "F", "length_ang": 1.714, "bond_order": 0.49, "charge": -0.66, "hydrogen_bonds_accepted": 0, "angle_from_the_leaving_atom": 94}, {"atoms": "Si2–F3", "group": "F", "length_ang": 1.774, "bond_order": 0.44, "charge": -0.64, "hydrogen_bonds_accepted": 1, "angle_from_the_leaving_atom": 91}, {"atoms": "Si2–F4", "group": "F", "length_ang": 1.666, "bond_order": 0.57, "charge": -0.58, "hydrogen_bonds_accepted": 1, "angle_from_the_leaving_atom": 119}, {"atoms": "Si2–O7", "group": "OH", "length_ang": 1.666, "bond_order": 0.72, "charge": -0.9, "hydrogen_bonds_accepted": 1, "angle_from_the_leaving_atom": 122}]}, {"point": "saddle 2", "what": "Between the two ends of its descents, Si2–O12 forms and H30 moves from O12 to N11.", "unstable_mode_per_cm": "219i", "that_mode_mostly_changes": ["N11–H30", "O12–H30"], "free_energy_at_25_C_kJ_per_mol": {"ωB97M-V": 11.6, "PBE0-D3(BJ)": 21.2, "r²SCAN-D4": 7.7, "LC-ωPBE-D3(BJ)": 10.4, "ωB97M-V in C-PCM": 15.9}, "energy_without_thermal_terms_by_ωB97M-V_kJ_per_mol": -57.5, "centre": "Si2", "centre's_charge": 1.84, "centre's_neighbours": [{"atoms": "Si2–C5", "group": "CH₂(Si), which leaves", "length_ang": 1.934, "bond_order": 0.69, "charge": -1.09}, {"atoms": "Si2–F1", "group": "F", "length_ang": 1.729, "bond_order": 0.47, "charge": -0.65, "hydrogen_bonds_accepted": 0, "angle_from_the_leaving_atom": 93}, {"atoms": "Si2–F3", "group": "F", "length_ang": 1.715, "bond_order": 0.5, "charge": -0.66, "hydrogen_bonds_accepted": 0, "angle_from_the_leaving_atom": 94}, {"atoms": "Si2–F4", "group": "F", "length_ang": 1.737, "bond_order": 0.48, "charge": -0.67, "hydrogen_bonds_accepted": 0, "angle_from_the_leaving_atom": 91}, {"atoms": "Si2–O7", "group": "OH", "length_ang": 1.759, "bond_order": 0.58, "charge": -0.89, "hydrogen_bonds_accepted": 1, "angle_from_the_leaving_atom": 174}, {"atoms": "Si2–O12", "group": "OH₂", "length_ang": 2.0, "bond_order": 0.34, "charge": -0.72, "hydrogen_bonds_accepted": 1, "angle_from_the_leaving_atom": 88}], "other_changing_bonds": [{"atoms": "N11–H30", "length_ang": 1.417, "bond_order": 0.33}, {"atoms": "O12–H30", "length_ang": 1.122, "bond_order": 0.52}]}, {"point": "intermediate 2", "what": "an adduct", "molecules": "Si₂CH₇O₂F₃²⁻ + C₂H₁₀N₂²⁺ + 2 H₂O", "free_energy_at_25_C_kJ_per_mol": {"ωB97M-V": 2.5, "PBE0-D3(BJ)": 11.4, "r²SCAN-D4": -2.4, "LC-ωPBE-D3(BJ)": 0.1, "ωB97M-V in C-PCM": 7.8}, "energy_without_thermal_terms_by_ωB97M-V_kJ_per_mol": -81.0, "centre": "Si2", "centre's_charge": 1.83, "centre's_neighbours": [{"atoms": "Si2–C5", "group": "CH₂(Si), which leaves", "length_ang": 1.942, "bond_order": 0.67, "charge": -1.1}, {"atoms": "Si2–F1", "group": "F", "length_ang": 1.744, "bond_order": 0.46, "charge": -0.68, "hydrogen_bonds_accepted": 0, "angle_from_the_leaving_atom": 92}, {"atoms": "Si2–F3", "group": "F", "length_ang": 1.745, "bond_order": 0.46, "charge": -0.68, "hydrogen_bonds_accepted": 0, "angle_from_the_leaving_atom": 92}, {"atoms": "Si2–F4", "group": "F", "length_ang": 1.75, "bond_order": 0.47, "charge": -0.66, "hydrogen_bonds_accepted": 0, "angle_from_the_leaving_atom": 94}, {"atoms": "Si2–O7", "group": "OH", "length_ang": 1.822, "bond_order": 0.5, "charge": -0.83, "hydrogen_bonds_accepted": 2, "angle_from_the_leaving_atom": 178}, {"atoms": "Si2–O12", "group": "OH", "length_ang": 1.82, "bond_order": 0.49, "charge": -0.84, "hydrogen_bonds_accepted": 2, "angle_from_the_leaving_atom": 93}]}, {"point": "saddle 3", "what": "Between the two ends of its descents, Si2–C5 breaks and H21 moves from O12 to C5.", "unstable_mode_per_cm": "238i", "that_mode_mostly_changes": ["C5–H21"], "free_energy_at_25_C_kJ_per_mol": {"ωB97M-V": 104.6, "PBE0-D3(BJ)": 106.7, "r²SCAN-D4": 94.0, "LC-ωPBE-D3(BJ)": 110.0, "ωB97M-V in C-PCM": 109.5}, "energy_without_thermal_terms_by_ωB97M-V_kJ_per_mol": 36.3, "centre": "Si2", "centre's_charge": 1.95, "centre's_neighbours": [{"atoms": "Si2–C5", "group": "CH₂(Si), which leaves", "length_ang": 2.743, "bond_order": 0.16, "charge": -1.19}, {"atoms": "Si2–F1", "group": "F", "length_ang": 1.735, "bond_order": 0.48, "charge": -0.62, "hydrogen_bonds_accepted": 1, "angle_from_the_leaving_atom": 87}, {"atoms": "Si2–F3", "group": "F", "length_ang": 1.694, "bond_order": 0.52, "charge": -0.65, "hydrogen_bonds_accepted": 0, "angle_from_the_leaving_atom": 88}, {"atoms": "Si2–F4", "group": "F", "length_ang": 1.67, "bond_order": 0.56, "charge": -0.62, "hydrogen_bonds_accepted": 0, "angle_from_the_leaving_atom": 81}, {"atoms": "Si2–O7", "group": "OH", "length_ang": 1.697, "bond_order": 0.64, "charge": -0.88, "hydrogen_bonds_accepted": 1, "angle_from_the_leaving_atom": 176}, {"atoms": "Si2–O12", "group": "OH", "length_ang": 1.721, "bond_order": 0.6, "charge": -0.91, "hydrogen_bonds_accepted": 2, "angle_from_the_leaving_atom": 71}], "other_changing_bonds": [{"atoms": "C5–H21", "length_ang": 1.796, "bond_order": 0.17}, {"atoms": "O12–H21", "length_ang": 1.032, "bond_order": 0.64}]}, {"point": "the products' complex", "molecules": "SiH₂O₂F₃⁻ + C₂H₉N₂⁺ + SiCH₆ + 2 H₂O", "free_energy_at_25_C_kJ_per_mol": {"ωB97M-V": -118.8, "PBE0-D3(BJ)": -108.0, "r²SCAN-D4": -121.8, "LC-ωPBE-D3(BJ)": -119.6, "ωB97M-V in C-PCM": -116.1}, "energy_without_thermal_terms_by_ωB97M-V_kJ_per_mol": -183.9, "centre": "Si2", "centre's_charge": 1.98, "centre's_neighbours": [{"atoms": "Si2–C5", "group": "CH₃(Si), which leaves", "length_ang": 4.109, "bond_order": 0, "charge": -0.88}, {"atoms": "Si2–F1", "group": "F", "length_ang": 1.71, "bond_order": 0.5, "charge": -0.66, "hydrogen_bonds_accepted": 0}, {"atoms": "Si2–F3", "group": "F", "length_ang": 1.646, "bond_order": 0.59, "charge": -0.61, "hydrogen_bonds_accepted": 0}, {"atoms": "Si2–F4", "group": "F", "length_ang": 1.704, "bond_order": 0.5, "charge": -0.66, "hydrogen_bonds_accepted": 0}, {"atoms": "Si2–O7", "group": "OH", "length_ang": 1.685, "bond_order": 0.67, "charge": -0.89, "hydrogen_bonds_accepted": 1}, {"atoms": "Si2–O12", "group": "OH", "length_ang": 1.659, "bond_order": 0.7, "charge": -0.9, "hydrogen_bonds_accepted": 2}]}], "barrier": {"at_25_C_kJ_per_mol": {"ωB97M-V": 134.5, "PBE0-D3(BJ)": 133.4, "r²SCAN-D4": 124.8, "LC-ωPBE-D3(BJ)": 141.9, "ωB97M-V in C-PCM": 138.0}, "range_over_the_methods_kJ_per_mol": 17.1, "that_range_as_percent_of_ωB97M-V's_barrier": 13, "by_ωB97M-V_it_runs": "from intermediate 1 to saddle 3", "its_parts_by_ωB97M-V_kJ_per_mol": {"energy_in_a_vacuum": 269.6, "the_continuum": -133.0, "zero_point_energy": -5.5, "thermal_enthalpy": -2.8, "minus_T_times_entropy": 6.2}, "the_same_rise_by_the_structures'_B3LYP-D4_kJ_per_mol": 149.0}, "rates": [{"celsius": 25, "barrier_by_ωB97M-V_kJ_per_mol": 134.5, "log10_of_the_rate_per_second_with_1_mol_per_L_of_etchant": {"ωB97M-V": -10.8, "PBE0-D3(BJ)": -10.6, "r²SCAN-D4": -9.1, "LC-ωPBE-D3(BJ)": -12.1, "ωB97M-V in C-PCM": -11.4}, "log10_of_the_dilute_rate_constant_from_the_separate_reactants_by_ωB97M-V_L_per_mol_s": -5.5}, {"celsius": 80, "barrier_by_ωB97M-V_kJ_per_mol": 135.4, "log10_of_the_rate_per_second_with_1_mol_per_L_of_etchant": {"ωB97M-V": -7.2, "PBE0-D3(BJ)": -7.0, "r²SCAN-D4": -5.7, "LC-ωPBE-D3(BJ)": -8.2, "ωB97M-V in C-PCM": -7.7}}], "another_path": {"mechanism": "associative: the centre takes a new group, and the bond breaks afterwards", "points": ["the reactants' complex", "saddle 1", "intermediate 1", {"point": "saddle 4", "what": "Between the two ends of its descents, Si2–C5 breaks, H22 moves from O14 to N8 and H35 moves from N11 to C5.", "unstable_mode_per_cm": "258i", "that_mode_mostly_changes": ["C5–H35", "Si2–C5"], "free_energy_at_25_C_kJ_per_mol": {"ωB97M-V": 107.8, "PBE0-D3(BJ)": 106.5, "r²SCAN-D4": 93.2, "LC-ωPBE-D3(BJ)": 114.5, "ωB97M-V in C-PCM": 112.1}, "energy_without_thermal_terms_by_ωB97M-V_kJ_per_mol": 43.0, "centre": "Si2", "centre's_charge": 1.98, "centre's_neighbours": [{"atoms": "Si2–C5", "group": "CH₂(Si), which leaves", "length_ang": 2.765, "bond_order": 0.16, "charge": -1.2}, {"atoms": "Si2–F1", "group": "F", "length_ang": 1.654, "bond_order": 0.57, "charge": -0.62, "hydrogen_bonds_accepted": 0, "angle_from_the_leaving_atom": 169}, {"atoms": "Si2–F3", "group": "F", "length_ang": 1.621, "bond_order": 0.6, "charge": -0.59, "hydrogen_bonds_accepted": 0, "angle_from_the_leaving_atom": 82}, {"atoms": "Si2–F4", "group": "F", "length_ang": 1.615, "bond_order": 0.61, "charge": -0.59, "hydrogen_bonds_accepted": 0, "angle_from_the_leaving_atom": 76}, {"atoms": "Si2–O14", "group": "O", "length_ang": 1.568, "bond_order": 1.0, "charge": -1.07, "hydrogen_bonds_accepted": 2, "angle_from_the_leaving_atom": 86}], "other_changing_bonds": [{"atoms": "C5–H35", "length_ang": 1.746, "bond_order": 0.19}, {"atoms": "N8–H22", "length_ang": 1.078, "bond_order": 0.7}, {"atoms": "N11–H35", "length_ang": 1.114, "bond_order": 0.66}]}, "the products' complex"], "barrier_at_25_C_kJ_per_mol": {"ωB97M-V": 137.7, "PBE0-D3(BJ)": 133.1, "r²SCAN-D4": 124.0, "LC-ωPBE-D3(BJ)": 146.4, "ωB97M-V in C-PCM": 140.6}}, "net_reaction": {"about": "That bond's reaction with the neutral reagent, between separate molecules in the continuum with no explicit water, each at 1 mol/L but for water, which is pure. Against eight measured equilibria, ωB97M-V's net reactions are 28 kJ/mol (109%) too favourable for the four in which HF replaces a borate's OH, and 6 (47%) off on average for the rest.", "smiles": "F[Si](F)(F)C[SiH3] + O >> C[SiH3] + O[Si](F)(F)F", "free_energy_at_25_C_kJ_per_mol": {"ωB97M-V": -81.6, "PBE0-D3(BJ)": -76.3, "r²SCAN-D4": -86.6, "LC-ωPBE-D3(BJ)": -75.0, "CCSD(T)": -84.2, "ωB97M-V in C-PCM": -88.9}, "energy_without_thermal_terms_by_ωB97M-V_kJ_per_mol": -67.6}, "other_saddles_or_held_points": {"about": "These are the structures' own B3LYP-D4 energies, with no thermal terms, above the reactants' complex. None is on the paths above.", "list": [{"between": ["intermediate 1", "an adduct"], "is_a_saddle": true, "energy_kJ_per_mol": -39.5, "changing_bonds_ang": ["Si–O 2.24"]}, {"between": ["intermediate 2", "an adduct"], "is_a_saddle": true, "energy_kJ_per_mol": -34.2, "changing_bonds_ang": ["Si–O 1.97", "N–H 1.40", "O–H 1.13"]}]}, "starts_in_the_search": 8122, "series": ["Si–CH₂SiH₃, with OH or F on the centre, in which what changes is the number of F groups on the centre", "SiF₃ bound to a bridging C, in which what changes is the group that leaves", "SiF–CH₂SiH₃, with F or CH₂SiH₃ on the centre, in which what changes is the number of CH₂SiH₃ groups on the centre", "SiF₃ bound to SiH₃ through a bridge, in which what changes is the bridge", "SiF₃–CH₂SiH₃ with each etchant"], "structures_ang": {"the separate cluster": ["F 0.192 -0.428 2.384", "Si 0.651 -1.024 0.973", "F -0.305 -2.278 0.713", "F 2.100 -1.648 1.229", "C 0.609 0.200 -0.362", "Si -1.062 0.958 -0.806", "H 1.299 1.018 -0.084", "H 1.024 -0.279 -1.268", "H -1.998 -0.102 -1.254", "H -1.639 1.645 0.375", "H -0.871 1.939 -1.900"], "the reactants' complex": ["F -0.537 2.433 3.696", "Si -0.508 1.209 2.665", "F -2.041 0.930 2.310", "F -0.038 -0.041 3.541", "C 0.518 1.542 1.212", "Si 0.140 3.095 0.209", "O -0.886 -1.961 0.929", "N -2.082 -0.289 -0.877", "C -1.327 0.194 -2.045", "C -0.933 -0.938 -2.984", "N 0.032 -1.863 -2.371", "O 2.227 -0.600 -1.370", "O 1.862 -1.825 1.086", "O 3.031 -0.592 3.226", "H 1.569 1.595 1.548", "H 0.440 0.667 0.544", "H 1.028 3.128 -0.977", "H 0.375 4.305 1.034", "H -1.274 3.084 -0.240", "H -1.469 -1.971 1.702", "H -1.324 -1.338 0.262", "H -2.363 0.504 -0.297", "H -2.954 -0.725 -1.188", "H -0.416 0.696 -1.684", "H -1.903 0.939 -2.625", "H -0.461 -0.495 -3.875", "H -1.847 -1.458 -3.328", "H -0.402 -2.378 -1.603", "H 0.319 -2.568 -3.053", "H 1.408 -1.047 -1.770", "H 1.985 0.335 -1.292", "H 0.876 -1.858 1.104", "H 2.066 -1.356 0.242", "H 2.580 -1.020 2.454", "H 2.306 -0.332 3.813"], "saddle 1": ["F 1.461 2.819 -0.662", "Si 1.512 2.467 0.896", "F 2.816 3.280 1.385", "F 0.337 3.249 1.645", "C 1.744 0.716 1.324", "Si 3.245 -0.154 0.585", "O -1.002 1.480 -0.124", "N 0.054 -0.319 -1.920", "C 0.259 -1.739 -1.595", "C -1.057 -2.503 -1.558", "N -1.949 -2.021 -0.492", "O -0.813 -2.023 1.966", "O -1.765 0.499 2.378", "O -1.791 3.876 -1.094", "H 1.841 0.668 2.424", "H 0.846 0.144 1.052", "H 3.261 -1.564 1.044", "H 4.498 0.513 1.015", "H 3.176 -0.130 -0.897", "H -1.345 1.075 0.703", "H -0.696 0.744 -0.734", "H -0.396 -0.236 -2.835", "H 0.958 0.147 -2.015", "H 0.745 -1.802 -0.608", "H 0.926 -2.239 -2.320", "H -0.837 -3.565 -1.367", "H -1.536 -2.446 -2.555", "H -2.806 -2.577 -0.476", "H -2.240 -1.060 -0.680", "H -1.212 -2.057 1.030", "H 0.145 -1.967 1.829", "H -1.421 -0.429 2.315", "H -2.716 0.403 2.535", "H -2.688 3.774 -1.445", "H -1.551 2.979 -0.747"], "intermediate 1": ["F 3.153 1.080 -0.365", "Si 1.592 1.267 0.318", "F -0.088 1.487 0.846", "F 1.214 2.281 -0.948", "C 2.231 2.003 1.913", "Si 2.440 0.732 3.269", "O 1.320 -0.367 0.137", "N -2.122 0.301 -0.594", "C -2.845 -0.733 0.199", "C -1.995 -1.966 0.455", "N -0.794 -1.662 1.244", "O 1.466 -1.625 -2.231", "O -0.942 -0.655 -2.979", "O -0.543 2.116 -3.168", "H 3.212 2.479 1.755", "H 1.535 2.769 2.291", "H 1.157 0.040 3.564", "H 3.436 -0.304 2.889", "H 2.909 1.362 4.534", "H 1.505 -1.152 -1.356", "H 2.198 -1.262 -2.750", "H -1.345 0.735 -0.052", "H -1.723 -0.098 -1.476", "H -3.162 -0.265 1.142", "H -3.743 -1.016 -0.366", "H -2.649 -2.705 0.950", "H -1.679 -2.404 -0.505", "H 0.478 -0.760 0.537", "H -0.300 -2.531 1.458", "H -1.057 -1.261 2.148", "H -2.756 1.062 -0.864", "H -0.057 -1.066 -2.783", "H -1.391 -1.250 -3.598", "H 0.052 2.217 -2.404", "H -0.707 1.149 -3.209"], "saddle 2": ["F 0.707 0.254 2.074", "Si -0.352 -1.003 1.537", "F 0.304 -2.122 2.659", "F -1.358 -2.213 0.801", "C -1.783 -0.462 2.719", "Si -1.443 0.988 3.828", "O 0.887 -1.357 0.339", "N 2.018 0.733 -0.859", "C 1.875 0.590 -2.334", "C 0.458 0.839 -2.823", "N -0.528 -0.098 -2.254", "O -1.060 0.301 0.196", "O 0.195 2.769 0.205", "O 0.349 -3.025 -1.943", "H -2.709 -0.241 2.158", "H -2.034 -1.321 3.366", "H -1.169 2.248 3.083", "H -2.615 1.299 4.707", "H -0.305 0.757 4.760", "H 0.618 -2.006 -0.336", "H -2.021 0.403 0.260", "H 3.008 0.768 -0.594", "H 1.575 -0.102 -0.343", "H 2.547 1.312 -2.817", "H 2.212 -0.423 -2.598", "H 0.147 1.864 -2.568", "H 0.483 0.768 -3.923", "H -0.234 -1.074 -2.388", "H -1.419 0.007 -2.746", "H -0.827 0.103 -0.884", "H 1.564 1.598 -0.506", "H -0.328 1.943 0.333", "H 0.388 3.079 1.103", "H 1.140 -3.426 -2.337", "H -0.288 -3.753 -1.877"], "intermediate 2": ["F -2.207 0.519 -1.077", "Si -1.435 -0.733 -0.141", "F -0.593 -2.011 0.699", "F -2.146 -1.932 -1.198", "C -2.897 -0.776 1.137", "Si -4.274 -1.959 0.767", "O -0.031 -0.681 -1.301", "N 2.377 -0.672 -0.100", "C 3.146 0.513 -0.567", "C 2.661 1.823 0.030", "N 1.268 2.174 -0.354", "O -0.518 0.519 0.810", "O 1.349 -0.295 2.549", "O 0.477 1.331 -2.954", "H -2.505 -1.034 2.137", "H -3.346 0.230 1.234", "H -3.829 -3.381 0.719", "H -5.345 -1.925 1.816", "H -4.980 -1.666 -0.512", "H -0.060 -1.473 -1.856", "H -1.134 1.085 1.295", "H 2.875 -1.537 -0.335", "H 1.412 -0.722 -0.564", "H 4.195 0.380 -0.274", "H 3.094 0.533 -1.664", "H 2.708 1.799 1.127", "H 3.326 2.621 -0.325", "H 1.105 2.097 -1.381", "H 1.053 3.136 -0.072", "H 0.544 1.537 0.111", "H 2.222 -0.657 0.931", "H 0.571 -0.037 1.978", "H 1.072 -1.104 3.003", "H -0.339 1.738 -3.279", "H 0.183 0.560 -2.387"], "saddle 3": ["F 1.141 0.265 2.197", "Si 0.503 -1.149 1.422", "F -0.215 -2.566 0.835", "F 0.897 -1.980 2.816", "C -1.790 -0.706 2.862", "Si -3.381 0.172 2.724", "O 1.867 -1.352 0.434", "N -0.633 -0.737 -2.206", "C -0.285 0.547 -2.876", "C 0.877 1.258 -2.201", "N 0.492 1.895 -0.913", "O -0.560 -0.172 0.485", "O 2.578 2.245 0.979", "O 1.593 -2.444 -2.020", "H -1.961 -1.787 3.015", "H -1.219 -0.319 3.724", "H -4.185 -0.304 1.550", "H -4.369 0.119 3.864", "H -3.188 1.642 2.504", "H 2.535 -0.657 0.509", "H -1.278 -0.172 1.226", "H 0.161 -1.422 -2.271", "H -1.461 -1.163 -2.637", "H -0.008 0.318 -3.913", "H -1.183 1.181 -2.891", "H 1.700 0.560 -1.993", "H 1.253 2.043 -2.870", "H -0.138 2.692 -1.059", "H 1.330 2.221 -0.386", "H 0.015 1.199 -0.272", "H -0.817 -0.606 -1.177", "H 2.150 1.524 1.490", "H 3.452 1.899 0.740", "H 2.343 -2.176 -2.572", "H 1.783 -2.070 -1.119"], "the products' complex": ["F 1.788 -0.102 2.456", "Si 1.087 -1.189 1.338", "F 0.384 -1.983 2.597", "F 0.415 -2.337 0.273", "C -1.931 0.575 3.497", "Si -2.964 0.063 2.026", "O 2.616 -1.678 0.829", "N 1.521 0.908 -1.922", "C 0.421 0.874 -2.930", "C -0.476 -0.345 -2.773", "N -1.271 -0.293 -1.539", "O 0.283 0.064 0.605", "O 0.143 2.687 1.284", "O 3.102 -1.413 -1.858", "H -2.010 -0.170 4.305", "H -2.276 1.546 3.889", "H -4.398 -0.046 2.412", "H -2.875 1.056 0.925", "H -2.547 -1.259 1.492", "H 3.337 -1.218 1.284", "H -0.873 0.671 3.214", "H 2.141 0.061 -1.997", "H 1.162 0.913 -0.950", "H -0.154 1.805 -2.826", "H 0.893 0.866 -3.921", "H -1.108 -0.398 -3.677", "H 0.139 -1.258 -2.755", "H -1.950 0.470 -1.588", "H -0.356 -0.157 -0.158", "H -1.814 -1.153 -1.438", "H 2.107 1.742 -2.042", "H -0.370 2.735 2.103", "H 0.196 1.719 1.083", "H 2.948 -1.609 -0.901", "H 2.687 -2.147 -2.336"], "saddle 4": ["F 1.059 -3.387 -1.131", "Si 0.898 -1.758 -1.363", "F -0.639 -1.832 -1.869", "F 1.883 -1.677 -2.641", "C 0.638 0.850 -2.246", "Si -0.216 0.880 -3.858", "O 0.569 -2.023 2.334", "N 0.965 1.227 1.169", "C -0.437 1.444 1.609", "C -1.406 1.691 0.469", "N -1.516 0.529 -0.445", "O -1.986 -1.756 1.262", "O 2.027 -0.002 3.559", "O 1.294 -1.124 0.015", "H 0.526 1.831 -1.743", "H 1.721 0.691 -2.368", "H -0.017 -0.380 -4.638", "H -1.700 1.014 -3.678", "H 0.108 1.968 -4.852", "H 1.553 1.067 2.009", "H 0.868 -2.930 2.497", "H 1.083 0.333 0.578", "H 1.334 2.030 0.649", "H -0.733 0.561 2.189", "H -0.454 2.314 2.279", "H -2.393 1.900 0.902", "H -1.102 2.564 -0.127", "H -2.318 0.648 -1.073", "H -1.669 -0.353 0.086", "H -1.122 -1.929 1.705", "H -2.194 -2.578 0.793", "H 1.587 0.292 4.371", "H 1.500 -0.778 3.249", "H 0.910 -1.776 1.413", "H -0.622 0.450 -1.105"]}, "run_times": ["search by a learned potential (OrbMol-v2) plus a model of solvation (35 atoms): 993 s on 32 vCPUs (Intel Xeon).", "convergence of saddles, with the descents to their ends, by B3LYP-D4 in C-PCM water, in PySCF, 4 runs (35 atoms): 903 to 3,157 s each on 16 vCPUs (AMD EPYC).", "relaxation of the lowest candidates by B3LYP-D4 in C-PCM water, in PySCF, 4 runs (35 atoms): 523 to 702 s each on 16 vCPUs (AMD EPYC, Intel Xeon).", "vibrations by B3LYP-D4 in C-PCM water, in PySCF, 8 runs (35 atoms): 883 to 1,295 s each on 32 vCPUs (AMD EPYC, Intel Xeon).", "def2-TZVPD single points in PySCF, in four functionals in SMD water, and in ωB97M-V also in C-PCM and a vacuum, 9 runs (35 atoms): 840 to 1,247 s each on 8 vCPUs (AMD EPYC, Intel Xeon).", "search by a learned potential (OrbMol-v2) plus a model of solvation, 4 runs (11 to 35 atoms): 21 to 1,442 s each on 16 vCPUs (AMD EPYC).", "relaxed scan of a bond by B3LYP-D4 in C-PCM water, in PySCF (35 atoms): 3,484 s on 16 vCPUs (AMD EPYC).", "relaxation of the lowest candidates by B3LYP-D4 in C-PCM water, in PySCF, 4 runs (3 to 11 atoms): 16 to 25 s each on 4 vCPUs (AMD EPYC, Intel Xeon).", "vibrations by B3LYP-D4 in C-PCM water, in PySCF, 4 runs (3 to 11 atoms): 7 to 190 s each on 4 vCPUs (AMD EPYC, Intel Xeon).", "relaxation of the lowest candidates by B3LYP-D4 in C-PCM water, in PySCF, 2 runs (24 atoms): 182 to 288 s each on 8 vCPUs (AMD EPYC, Intel Xeon).", "vibrations by B3LYP-D4 in C-PCM water, in PySCF, 2 runs (24 atoms): 362 to 399 s each on 16 vCPUs (AMD EPYC).", "def2-TZVPD single points in PySCF, in four functionals in SMD water, and in ωB97M-V also in C-PCM and a vacuum, 6 runs (3 to 24 atoms): 18 to 461 s each on 4 vCPUs (AMD EPYC, Intel Xeon).", "search by a learned potential (OrbMol-v2) plus a model of solvation, 3 runs (3 to 8 atoms): 10 to 93 s each on 4 vCPUs (AMD EPYC, Intel Xeon)."]}